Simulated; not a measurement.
{"formula": "SrMg14FeO16", "space_group": "Pmmm", "property": "electric field gradients and quadrupole couplings", "method": {"name": "r²SCAN+U (U = 2.5 eV on Fe)", "program": "dft", "known_error": "In our tests on 74 crystals, none a known magnet or with a U, 83 quadrupole couplings lay typically 10% from the measured ones, but small ones can be far off, and in four salts with nearly degenerate d orbitals Fe's Mössbauer splittings were mostly 1.6 to 3 times too large."}, "notes": ["The gradients are for atoms at rest. Vzz is the tensor's principal value of largest size. A coupling is the size of eQVzz/h, for the isotope's tabulated quadrupole moment Q (Stone, IAEA, INDC(NDS)-0833, 2021). A site's number counts its element's sites in the structure's order.", "The gradients are those of the magnetic state, whose order, uneven filling of the orbitals or slight distortion can give a site a gradient or an asymmetry that the structure's symmetry forbids. Where it makes a site's atoms differ, the largest is given. An NQR line leaves out the hyperfine field of that order, which would split it.", "The remaining notes are on the crystal's structure and ground state.", "In our tests on oxides, the gap in r²SCAN with a U missed measured ones by 0.5 eV on average, and was about as often too wide as too narrow.", "r²SCAN+U can choose the wrong magnetic order, or give one to a crystal that really has none."], "caution": "Some of these results are doubtful; see the notes after them.", "structure": {"cell": {"a": 4.359, "b": 8.539, "c": 8.596}, "sites": [["Sr", "1a", 0, 0, 0], ["Mg", "1c", 0, 0, 0.5], ["Mg", "1g", 0, 0.5, 0.5], ["Mg", "2o", 0.5, 0.2597, 0], ["Mg", "2p", 0.5, 0.2519, 0.5], ["Mg", "2s", 0.5, 0, 0.26], ["Mg", "2t", 0.5, 0.5, 0.2507], ["Mg", "4u", 0, 0.2559, 0.2578], ["Fe", "1e", 0, 0.5, 0], ["O", "1b", 0.5, 0, 0], ["O", "1d", 0.5, 0, 0.5], ["O", "1f", 0.5, 0.5, 0], ["O", "1h", 0.5, 0.5, 0.5], ["O", "2m", 0, 0.2704, 0], ["O", "2n", 0, 0.2528, 0.5], ["O", "2q", 0, 0, 0.2717], ["O", "2r", 0, 0.5, 0.2621], ["O", "4v", 0.5, 0.2501, 0.2496]], "relaxed_in": "r²SCAN+U (U = 2.5 eV on Fe)", "starting_structure": "a calculated one from the Materials Project"}, "values": {"sites": {"Sr": {"Vzz_1e21_V_per_m2": -13.4, "asymmetry": 0.01, "isotope": "87Sr", "quadrupole_coupling_size_MHz": 99.1, "highest_NQR_line_MHz": 16.5}, "Mg1": {"Vzz_1e21_V_per_m2": -3.13, "asymmetry": 0.09, "Vzz_axis": "along c (towards a neighbouring O)", "isotope": "25Mg", "quadrupole_coupling_size_MHz": 15.1, "highest_NQR_line_MHz": 4.52}, "Mg2": {"Vzz_1e21_V_per_m2": -1.24, "asymmetry": 0.86, "Vzz_axis": "along c (towards a neighbouring O)", "isotope": "25Mg", "quadrupole_coupling_size_MHz": 5.96, "highest_NQR_line_MHz": 1.61}, "Mg3": {"Vzz_1e21_V_per_m2": 0.63, "asymmetry": 0.57, "Vzz_axis": "along a (towards a neighbouring O)", "isotope": "25Mg", "quadrupole_coupling_size_MHz": 3.04, "highest_NQR_line_MHz": 0.864}, "Mg4": {"Vzz_1e21_V_per_m2": -0.42, "asymmetry": 0.81, "Vzz_axis": "along b (towards a neighbouring O)", "isotope": "25Mg", "quadrupole_coupling_size_MHz": 2.01, "highest_NQR_line_MHz": 0.547}, "Mg5": {"Vzz_1e21_V_per_m2": 0.45, "asymmetry": 0.01, "Vzz_axis": "along a (towards a neighbouring O)", "isotope": "25Mg", "quadrupole_coupling_size_MHz": 2.15, "highest_NQR_line_MHz": 0.645}, "Mg6": {"Vzz_1e21_V_per_m2": 0.38, "asymmetry": 0.29, "Vzz_axis": "along a (towards a neighbouring O)", "isotope": "25Mg", "quadrupole_coupling_size_MHz": 1.85, "highest_NQR_line_MHz": 0.546}, "Mg7": {"Vzz_1e21_V_per_m2": -0.51, "asymmetry": 0.79, "Vzz_axis": "at 27° to its shortest bond (to O)", "isotope": "25Mg", "quadrupole_coupling_size_MHz": 2.47, "highest_NQR_line_MHz": 0.676}, "Fe": {"Vzz_1e21_V_per_m2": 9.65, "asymmetry": 0.33}, "O1": {"Vzz_1e21_V_per_m2": -9.5, "asymmetry": 0.01, "isotope": "17O", "quadrupole_coupling_size_MHz": 5.88, "highest_NQR_line_MHz": 1.76}, "O2": {"Vzz_1e21_V_per_m2": 1.09, "asymmetry": 0.04, "isotope": "17O", "quadrupole_coupling_size_MHz": 0.677, "highest_NQR_line_MHz": 0.203}, "O3": {"Vzz_1e21_V_per_m2": 1.58, "asymmetry": 0.04, "isotope": "17O", "quadrupole_coupling_size_MHz": 0.977, "highest_NQR_line_MHz": 0.293}, "O4": {"Vzz_1e21_V_per_m2": -0.4, "asymmetry": 0.85, "isotope": "17O", "quadrupole_coupling_size_MHz": 0.246, "highest_NQR_line_MHz": 0.067}, "O5": {"Vzz_1e21_V_per_m2": -2.4, "asymmetry": 0.29, "isotope": "17O", "quadrupole_coupling_size_MHz": 1.48, "highest_NQR_line_MHz": 0.438}, "O6": {"Vzz_1e21_V_per_m2": 1.12, "asymmetry": 0.49, "isotope": "17O", "quadrupole_coupling_size_MHz": 0.691, "highest_NQR_line_MHz": 0.199}, "O7": {"Vzz_1e21_V_per_m2": -4.04, "asymmetry": 0.1, "isotope": "17O", "quadrupole_coupling_size_MHz": 2.5, "highest_NQR_line_MHz": 0.748}, "O8": {"Vzz_1e21_V_per_m2": 0.161, "asymmetry": 0.26, "isotope": "17O", "quadrupole_coupling_size_MHz": 0.1, "highest_NQR_line_MHz": 0.03}, "O9": {"Vzz_1e21_V_per_m2": 0.28, "asymmetry": 0.91, "isotope": "17O", "quadrupole_coupling_size_MHz": 0.174, "highest_NQR_line_MHz": 0.047}}}, "ground_state": {"method": "r²SCAN+U", "program": "dft", "energy_above_hull_meV_per_atom": 110, "magnetic_order": "antiferromagnetic"}, "notes_on_the_results": {"notes": ["Where the asymmetry is near 1, Vzz's sign and axis say little.", "The remaining notes are on the crystal's structure and ground state.", "The lowest calculated mixture of competing phases rests on the fitted energy of Fe, with which that metal's compounds are usually off by 0.1 eV for each of its atoms, and seldom by over 0.3. Alloys and other metal-rich compounds of Fe are left out in r²SCAN+U, and one of them might lower the mixture.", "The electrons with a U may settle in several states, and this is the lowest that a search found in this cell."]}, "run_times": {"this_property": ["r²SCAN+U single point with electric field gradients (64 atoms, 81 k-points, spin-polarised): 55 s on 16 vCPUs (AMD EPYC)."]}}